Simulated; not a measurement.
{"material": "Na(110) on N-ended TaN(0001) (tungsten carbide structure)", "family": "metal films on conducting carbides and nitrides", "design": {"metal": "Na(110)", "substrate": "theta-TaN(0001):N"}, "interface": "Na(110) on N-ended TaN(0001) (tungsten carbide structure)", "metal_structure": "bcc", "model": "A clean film on a clean face, at 0 K. It is strained to a common cell with at least six of its atoms to a layer, and never to a smaller one or a multiple of that, even where the two lattices match, so it usually meets the face at many different sites. The work of adhesion is the work to part them, or twice the metal's surface energy if that is less. The contact angle follows from it by the Young–Dupré equation.", "method": "r²SCAN+rVV10 with PAW at 450 eV, in the DFT code. The learned potential PET-MAD searched for the face's reconstruction and the film's placing, and DFT relaxed the lowest that it found, with the ceramic's lower half held and the film's outer layers rigid. There is no dipole correction. Each material's crystal and surface energy, and an insulator's band edges, were calculated once beforehand, and aren't among this design's timed runs.", "check_against_measurements": {"summary": "The work of adhesion was compared with published wetting, mostly read at second hand (Samsonov 1980, Xiao 1996, Nicholas 1998, Frage 2002, and others). Nearly all is of liquid drops, whose works were divided by 0.78, the median ratio of the liquids' measured tensions to the calculated surface energies. Only six pairs on these crystals were scored, too few for a verdict. Changes between Ag, Cu, Co and Ni on TiN were 0.89 J/m² off, against 1.68 for predicting none. The one change of substrate was 2.7 J/m² off, against a single doubtful angle for Co on ZrN, so the least change is supported only for a change of metal. On TiN and TiC, Ag, Cu, Co and Sn came out 0.5 to 1.2 J/m² too high. Pairs that reacted in the laboratory or were disputed were left out, though some are allowed here, such as Co on TiC. The angle was not scored, and the height is unchecked. Those six are all on the rock salt structure. Two that were found later, Cu on Mo₂C and Ag on Ti₂SnC, were missed by 0.1 and 0.2 J/m². The second was calculated to wet fully, so its value is just twice silver's surface energy. The other structures are unchecked, as are films of Sb, Bi and compounds.", "properties": {"work of adhesion": {"bar": "missed, with an error in a change of 1.30 J/m² where at most 0.45 was allowed, on 4 independent changes where 8 were needed", "least_change_taken_as_resolved": "1.5 J/m²"}}}, "warnings": ["This face's ending names its highest atoms, or an ionic crystal's highest cation, which needn't make up its whole outer plane."], "caution": "Some of these results are doubtful; see the notes after them.", "work_of_adhesion_J_per_m2": 0.53, "work_to_part_J_per_m2": 2.25, "work_to_part_before_sides_relax_J_per_m2": 2.69, "work_to_part_by_PET_MAD_J_per_m2": 2.05, "given_back_as_sides_relax_J_per_m2": {"film": 0.2, "ceramic": 0.24}, "contact_angle_degrees": 0, "metal_surface_energy_J_per_m2": 0.26, "ceramic_surface_energy_mean_of_both_faces_J_per_m2": 4.51, "first_layer_above_highest_ceramic_atom_angstrom": 1.65, "first_layer_to_nearest_ceramic_atom": {"Na–Ta": {"least_angstrom": 2.94, "mean_angstrom": 3.16, "film_atoms": 7, "film_atoms_near_the_least": 7, "near_means_within_angstrom": 0.35}, "Na–N": {"least_angstrom": 2.25, "mean_angstrom": 2.31, "film_atoms": 7, "film_atoms_near_the_least": 7, "near_means_within_angstrom": 0.35}}, "in_the_top_angstrom_of_a_cell_of_the_bare_face": "1 N", "area_angstrom2": 89.2, "film_principal_strains": [0.0334, -0.0156], "angle_as_laid_between_film_shortest_in_plane_bond_and_face_shortest_repeat_degrees": 23.4, "k_mesh": [5, 2, 1], "crystals": ["TaN is indexed in P-6m2, with a = 2.930 Å, c = 2.880 Å, as DFT relaxed it. It started from the Crystallography Open Database's entry 1538016, which PET-MAD relaxed first."], "structure_relaxed_by_PET_MAD": {"cell_angstrom": [[-2.93, 5.075, 0.0], [-11.719, -10.149, 0.0], [0.0, 0.0, 28.899]], "elements": ["Ta", "Ta", "Ta", "Ta", "Ta", "Ta", "Ta", "Ta", "Ta", "Ta", "Ta", "Ta", "N", "N", "N", "N", "N", "N", "N", "N", "N", "N", "N", "N", "Ta", "Ta", "Ta", "Ta", "Ta", "Ta", "Ta", "Ta", "Ta", "Ta", "Ta", "Ta", "N", "N", "N", "N", "N", "N", "N", "N", "N", "N", "N", "N", "Ta", "Ta", "Ta", "Ta", "Ta", "Ta", "Ta", "Ta", "Ta", "Ta", "Ta", "Ta", "N", "N", "N", "N", "N", "N", "N", "N", "N", "N", "N", "N", "Na", "Na", "Na", "Na", "Na", "Na", "Na", "Na", "Na", "Na", "Na", "Na", "Na", "Na", "Na", "Na", "Na", "Na", "Na", "Na", "Na", "Na", "Na", "Na", "Na", "Na", "Na", "Na"], "positions_angstrom": [[-10.25, -7.615, 5.5], [-8.785, -0.003, 5.5], [-8.785, -5.078, 5.5], [-11.715, -5.078, 5.5], [-4.39, -2.54, 5.5], [-7.32, -2.54, 5.5], [-10.25, -2.54, 5.5], [-14.645, -5.078, 5.5], [-2.925, -0.003, 5.5], [-5.855, -0.003, 5.5], [-13.18, -7.615, 5.5], [-4.39, 2.534, 5.5], [-13.185, -5.92, 6.962], [-8.79, -3.382, 6.962], [-11.72, -3.382, 6.962], [-11.72, -8.457, 6.962], [-7.325, -0.845, 6.962], [-7.325, -5.92, 6.962], [-10.255, -5.92, 6.962], [-2.93, 1.692, 6.962], [-5.86, 1.692, 6.962], [-5.86, -3.382, 6.962], [-1.465, -0.845, 6.962], [-4.395, -0.845, 6.962], [-10.254, -7.612, 8.377], [-5.86, -5.075, 8.377], [-8.79, -5.075, 8.377], [-11.719, -5.075, 8.377], [-4.395, -2.537, 8.377], [-7.325, -2.537, 8.377], [-10.254, -2.537, 8.377], [0.0, 0.0, 8.377], [-2.93, 0.0, 8.377], [-5.86, 0.0, 8.377], [-1.465, 2.537, 8.377], [-4.395, 2.537, 8.377], [-13.185, -5.921, 9.791], [-8.79, -3.383, 9.778], [-11.718, -3.382, 9.764], [-11.724, -8.454, 9.778], [-7.324, -0.844, 9.772], [-7.325, -5.92, 9.778], [-10.256, -5.918, 9.772], [-2.929, 1.695, 9.782], [-5.858, 1.692, 9.775], [-5.861, -3.382, 9.766], [-1.467, -0.84, 9.765], [-4.395, -0.841, 9.775], [-10.253, -7.599, 11.293], [-5.862, -5.064, 11.312], [-8.794, -5.071, 11.273], [-11.717, -5.071, 11.299], [-4.387, -2.53, 11.265], [-7.317, -2.539, 11.312], [-10.261, -2.539, 11.319], [-11.72, -10.133, 11.303], [-2.926, 0.014, 11.312], [-5.864, 0.001, 11.312], [-13.188, -7.606, 11.317], [-4.402, 2.55, 11.301], [-13.189, -5.899, 12.498], [-8.776, -3.381, 12.446], [-11.705, -3.364, 12.409], [-11.696, -8.448, 12.453], [-7.32, -0.84, 12.418], [-7.315, -5.908, 12.446], [-10.248, -5.914, 12.451], [-2.953, 1.712, 12.462], [-5.858, 1.694, 12.444], [-5.858, -3.382, 12.405], [-1.483, -0.833, 12.403], [-4.398, -0.873, 12.432], [-8.666, -1.644, 14.124], [-11.706, -0.019, 14.218], [-12.939, -4.079, 14.124], [-14.675, -1.753, 14.095], [-14.917, -6.616, 14.142], [-19.025, -4.411, 14.126], [-7.481, 2.264, 14.227], [-6.326, -0.53, 17.403], [-9.717, 0.933, 17.426], [-10.209, -2.732, 17.414], [-13.46, -1.286, 17.55], [-13.829, -4.964, 17.555], [-17.102, -3.489, 17.415], [-17.53, -7.079, 17.473], [-8.203, -1.672, 20.422], [-11.552, -0.222, 20.422], [-11.97, -3.847, 20.422], [-15.319, -2.397, 20.422], [-15.737, -6.022, 20.422], [-19.086, -4.572, 20.422], [-7.785, 1.952, 20.422], [-6.32, -0.585, 23.399], [-9.668, 0.865, 23.399], [-10.087, -2.76, 23.399], [-13.435, -1.31, 23.399], [-13.854, -4.935, 23.399], [-17.202, -3.485, 23.399], [-17.621, -7.11, 23.399]]}, "structure_relaxed_by_DFT": {"cell_angstrom": [[-2.93, 5.075, 0.0], [-11.719, -10.149, 0.0], [0.0, 0.0, 28.899]], "elements": ["Ta", "Ta", "Ta", "Ta", "Ta", "Ta", "Ta", "Ta", "Ta", "Ta", "Ta", "Ta", "N", "N", "N", "N", "N", "N", "N", "N", "N", "N", "N", "N", "Ta", "Ta", "Ta", "Ta", "Ta", "Ta", "Ta", "Ta", "Ta", "Ta", "Ta", "Ta", "N", "N", "N", "N", "N", "N", "N", "N", "N", "N", "N", "N", "Ta", "Ta", "Ta", "Ta", "Ta", "Ta", "Ta", "Ta", "Ta", "Ta", "Ta", "Ta", "N", "N", "N", "N", "N", "N", "N", "N", "N", "N", "N", "N", "Na", "Na", "Na", "Na", "Na", "Na", "Na", "Na", "Na", "Na", "Na", "Na", "Na", "Na", "Na", "Na", "Na", "Na", "Na", "Na", "Na", "Na", "Na", "Na", "Na", "Na", "Na", "Na"], "positions_angstrom": [[-10.25, -7.615, 5.5], [-8.785, -0.003, 5.5], [-8.785, -5.078, 5.5], [-11.715, -5.078, 5.5], [-4.39, -2.54, 5.5], [-7.32, -2.54, 5.5], [-10.25, -2.54, 5.5], [-14.645, -5.078, 5.5], [-2.925, -0.003, 5.5], [-5.855, -0.003, 5.5], [-13.18, -7.615, 5.5], [-4.39, 2.534, 5.5], [-13.185, -5.92, 6.962], [-8.79, -3.382, 6.962], [-11.72, -3.382, 6.962], [-11.72, -8.457, 6.962], [-7.325, -0.845, 6.962], [-7.325, -5.92, 6.962], [-10.255, -5.92, 6.962], [-2.93, 1.692, 6.962], [-5.86, 1.692, 6.962], [-5.86, -3.382, 6.962], [-1.465, -0.845, 6.962], [-4.395, -0.845, 6.962], [-10.254, -7.612, 8.377], [-5.86, -5.075, 8.377], [-8.79, -5.075, 8.377], [-11.719, -5.075, 8.377], [-4.395, -2.537, 8.377], [-7.325, -2.537, 8.377], [-10.254, -2.537, 8.377], [0.0, 0.0, 8.377], [-2.93, 0.0, 8.377], [-5.86, 0.0, 8.377], [-1.465, 2.537, 8.377], [-4.395, 2.537, 8.377], [-13.186, -5.924, 9.791], [-8.789, -3.385, 9.774], [-11.718, -3.387, 9.764], [-11.727, -8.46, 9.775], [-7.324, -0.844, 9.77], [-7.326, -5.922, 9.774], [-10.256, -5.921, 9.772], [-2.927, 1.692, 9.776], [-5.858, 1.692, 9.77], [-5.861, -3.381, 9.761], [-1.468, -0.841, 9.759], [-4.395, -0.843, 9.77], [-10.246, -7.606, 11.308], [-5.861, -5.07, 11.33], [-8.788, -5.082, 11.268], [-11.719, -5.091, 11.315], [-4.383, -2.521, 11.265], [-7.31, -2.552, 11.327], [-10.259, -2.554, 11.333], [-11.732, -10.14, 11.31], [-2.922, 0.013, 11.315], [-5.865, -0.004, 11.328], [-13.198, -7.631, 11.321], [-4.418, 2.542, 11.31], [-13.176, -5.894, 12.501], [-8.764, -3.395, 12.445], [-11.701, -3.379, 12.412], [-11.68, -8.431, 12.451], [-7.322, -0.869, 12.421], [-7.306, -5.923, 12.444], [-10.228, -5.907, 12.45], [-2.957, 1.714, 12.459], [-5.869, 1.669, 12.448], [-5.831, -3.398, 12.407], [-1.464, -0.839, 12.402], [-4.4, -0.882, 12.433], [-8.682, -1.659, 14.118], [-11.682, -0.009, 14.208], [-12.973, -4.079, 14.134], [-14.641, -1.723, 14.103], [-14.875, -6.647, 14.135], [-19.043, -4.397, 14.116], [-7.469, 2.319, 14.217], [-6.292, -0.559, 17.294], [-9.672, 0.887, 17.351], [-10.19, -2.802, 17.32], [-13.441, -1.323, 17.465], [-13.8, -4.976, 17.498], [-17.052, -3.493, 17.316], [-17.488, -7.096, 17.395], [-8.195, -1.666, 20.406], [-11.543, -0.216, 20.406], [-11.962, -3.841, 20.406], [-15.31, -2.391, 20.406], [-15.729, -6.016, 20.406], [-19.077, -4.566, 20.406], [-7.776, 1.959, 20.406], [-6.311, -0.578, 23.383], [-9.66, 0.871, 23.383], [-10.078, -2.753, 23.383], [-13.427, -1.303, 23.383], [-13.845, -4.928, 23.383], [-17.194, -3.478, 23.383], [-17.612, -7.103, 23.383]]}, "work_of_adhesion_is_capped": "The calculated work to part is larger than the metal's own work of cohesion, so the work of adhesion is the latter. The work to part is the interface's, and a margin of under about 0.1 J/m² doesn't settle which would break first.", "notes_on_the_results": {"warnings": ["The first layer's atoms have moved sideways against one another by 0.7 Å in rms, so that layer has turned or rearranged under the rest of the film, and the results are for that structure. In PET-MAD this placing takes 2.05 J/m² to part, against a median of 2.05 for all 16."]}, "run_times": ["search of a film's placings with PET-MAD (100 atoms): 79 s on 16 vCPUs (AMD EPYC).", "r²SCAN+rVV10 relaxation of a slab, 5 runs (28 to 100 atoms): 55 to 353 s each on 16 vCPUs (AMD EPYC, Intel Xeon)."]}